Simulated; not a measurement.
{"formula": "NiIn", "space_group": "Pm-3m", "property": "core-level shift in X-ray photoemission", "of": {"line": "Ni 2p", "reference": "NiAl, in space group 221"}, "method": {"name": "r²SCAN without spin–orbit coupling, with a core electron lifted to the Fermi level on one atom in a supercell of 32 atoms, and the valence electrons relaxed (ΔSCF). Our own script subtracts the reference crystal's result", "program": "VASP 6.6.1", "known_error": "In our tests on 43 lines of metals it missed the measured shifts by 0.3 eV on average, and Pd's and Pt's in intermetallics were about 0.6 too high."}, "notes": ["A positive shift is a higher binding energy than the reference's. The initial-state part is from the level's depth in the ground state, and the screening part is positive where the hole is screened less well than in the reference. Satellites, vibrations and surfaces are left out.", "The level's depth is from the crystal's own cell, and the screening part from two runs of the supercell with the same settings, with the hole and without. There the hole's atom is a species of its own, and the others may have softer PAW files.", "The reference was calculated at its measured structure.", "The remaining notes are on the crystal's structure and ground state.", "A real form can lie above another if it is made at high pressure or temperature. DFT can also misrank two forms, as r²SCAN puts rutile above anatase, and hcp Co above bcc."], "caution": "The crystal's structure or ground state is in some doubt; see the notes after the results.", "structure": {"cell": {"a": 3.114}, "sites": [["Ni", "1a", 0, 0, 0], ["In", "1b", 0.5, 0.5, 0.5]], "relaxed_in": "r²SCAN", "starting_structure": "a calculated one from the Materials Project"}, "values": {"binding_energy_from_the_fermi_level_eV": 852.22, "binding_energy_shift_eV": -0.58, "initial_state_part_eV": -0.59, "screening_part_eV": 0.01, "counted_from": "the Fermi level", "reference_counted_from": "the Fermi level"}, "ground_state": {"method": "r²SCAN", "program": "our DFT code", "energy_above_hull_meV_per_atom": 106, "magnetic_order": "none"}, "notes_on_the_results": {"notes": ["The remaining notes are on the crystal's structure and ground state.", "The crystal lies 106 meV per atom above another structure of this formula, one from the Materials Project in space group P6/mmm."]}, "run_times": {"this_property": ["VASP, r²SCAN ground state with its core levels, 2 runs (2 atoms): 22 s (6,750 k-points) and 33 s (8,788 k-points) on 16 vCPUs.", "VASP, r²SCAN ΔSCF core-level binding energy from a ground state and a core-hole run, 2 runs (32 atoms, 4×4×4 k-mesh): 3.7 to 4.3 min each on 16 vCPUs (AMD EPYC).", "Together these used 2.4 vCPU-hours.", "Its runs, timed or not, include those on its reference."]}}